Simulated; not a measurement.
{"formula": "Ag2Al2SeS3", "space_group": "C2", "property": "surface energy and band edges", "of": {"face": "(2 0 -1)", "terminations": ["Ag, with S at 0.52 Å beneath it as cut", "S, with Al at 0.37 Å beneath it as cut"]}, "method": {"name": "r²SCAN on a slab, with HSE06 for the band edges that are marked so", "program": "dft", "known_error": "In our tests on ten faces, ionisation energies were on average 0.4 eV off in HSE06 and 0.8 in r²SCAN, and up to 1.1 and 1.7 too low (MgO), and seven faces' affinities 0.3 and 0.4 eV off on average, and up to 0.9 and 1.2; the surface energy is untested."}, "notes": ["The cut breaks 5.8 Ag–S (2.57 Å), 2.9 Ag–Se (2.68 Å) and 2.9 Al–S (2.26 Å) bonds per nm², for the two new faces together.", "The slab's two sides differ, so its energy and stress are their means, and any pair of numbers is in the order of the terminations.", "The slab is bare and stoichiometric. A learned potential (PET-OMat) chose its cut and starting positions, from which r²SCAN relaxed it, with its middle held. A reconstruction may have been missed.", "The remaining notes are on the crystal's structure and ground state.", "r²SCAN puts Cu's and Ag's filled d levels too high, so such a compound's gap is typically 0.6 to 1.1 eV too narrow, and can close."], "caution": "Some of these results are doubtful; see the notes after them.", "structure": {"cell": {"a": 11.923, "b": 5.751, "c": 5.847, "beta": 118.53}, "sites": [["Ag", "4c", 0.1339, 0, 0.871], ["Al", "4c", 0.127, 0.5177, 0.3822], ["Se", "2a", 0, 0.2957, 0], ["S", "2b", 0, 0.7198, 0.5], ["S", "4c", 0.2508, 0.267, 0.7026]], "relaxed_in": "r²SCAN", "starting_structure": "a calculated one from the Open Quantum Materials Database", "slab": {"atoms": 32, "thickness_A": 20.3, "surface_cell": {"a": 5.75, "b": 6.69, "gamma": 64.5}}}, "values": {"mean_surface_energy_J_per_m2": 0.5, "ionisation_energy_eV": [6.01, 6.37], "electron_affinity_eV": [3.7, 4.06], "ionisation_energy_hse06_eV": [6.45, 6.84], "electron_affinity_hse06_eV": [3.53, 3.92], "mean_tensile_surface_stress_averaged_over_directions_N_per_m": -0.1, "outer_atoms_move_out_from_slab_middle_A": [{"Ag": -0.76}, {"S": -0.09}]}, "ground_state": {"method": "r²SCAN", "program": "dft", "energy_above_hull_meV_per_atom": 3, "magnetic_order": "none"}, "notes_on_the_results": {"notes": ["Relaxing moves Ag atoms by up to 1.0 Å, so the values are of a face that has rearranged, and may no longer end as it was cut."]}, "run_times": {"this_property": ["The learned potential PET-OMat, first guess at the structure, which DFT may not use (8 atoms): 9 s on 4 vCPUs (AMD EPYC).", "The learned potential PET-OMat, screening and relaxations of candidate slabs, 3 runs (at most 128 atoms): from 70 s (1 face) to 6.8 min (15 faces) on 16 vCPUs (AMD EPYC), summing to 9.6 min.", "r²SCAN single point, 12 runs (cell with vacuum): from 15 s (24 atoms, 16 k-points) to 27 s (32 atoms, 16 k-points) on 16 vCPUs (AMD EPYC), summing to 4.0 min.", "r²SCAN single point, 7 runs: from 9 s (8 atoms, 80 k-points) to 26 s (24 atoms, 6 k-points, cell with vacuum) on 4 vCPUs (AMD EPYC), summing to 2.0 min.", "r²SCAN relaxation in a fixed cell, 8 runs (9 k-points, cell with vacuum, 5 steps): from 18 s (24 atoms) to 27 s (32 atoms) on 16 vCPUs (AMD EPYC), summing to 3.0 min.", "r²SCAN single point with band energies, 4 runs (32 atoms, bands at 29 k-points, cell with vacuum): from 51 s (12 k-points) to 80 s (16 k-points) on 16 vCPUs (AMD EPYC), summing to 3.9 min.", "r²SCAN single point with band energies, 2 runs (8 atoms, bands at 1 k-point): 8 s (60 k-points) and 8 s (48 k-points) on 4 vCPUs (AMD EPYC).", "HSE06 single point with band energies (8 atoms, 60 k-points, bands at 3 k-points): 25 s on 16 vCPUs (AMD EPYC).", "HSE06 single point, 4 runs (24 atoms, 6 k-points, cell with vacuum): 2.9 to 3.4 min each on 16 vCPUs (AMD EPYC), summing to 13 min.", "Together these used 9.1 vCPU-hours.", "These runs were for 4 cuts of its faces together."]}}